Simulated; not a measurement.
{"formula": "SrBi2Ta2O9", "space_group": "Aea2", "property": "refractive index and optical absorption", "method": {"name": "r²SCAN by independent particles, moved to HSE06's gap, without excitons, local fields, phonons or spin–orbit coupling", "program": "dft", "known_error": "In our tests on 54 crystals with direct gaps over 1.2 eV, it missed the refractive index measured below the gap by 3% on average, while Abbe numbers were about a quarter too high, and absorption near the edge was often only half the measured."}, "notes": ["If p, d or f levels of Bi form a band edge, spin–orbit coupling mixes them, which can brighten a weak or forbidden transition, though not one that parity forbids, and can shrink the spread between polarisations.", "The onsets share the error of HSE06's gap. In our tests on 25 oxides of early transition metals to which it gave 2 to 4 eV, HSE06 missed the measured gap, mostly an edge of absorption, by 0.4 eV on average, and was usually too wide."], "structure": {"cell": {"a": 5.554, "b": 25.159, "c": 5.585}, "sites": [["Sr", "4a", 0, 0, 0], ["Bi", "8b", 0.0064, 0.2003, 0.1081], ["Ta", "8b", 0.0004, 0.0833, 0.5016], ["O", "4a", 0, 0, 0.4866], ["O", "8b", 0.0113, 0.158, 0.477], ["O", "8b", 0.2385, 0.424, 0.7305], ["O", "8b", 0.2406, 0.0744, 0.7507], ["O", "8b", 0.2455, 0.2501, 0.8035]], "relaxed_in": "r²SCAN", "starting_structure": "a calculated one from the Alexandria database"}, "values": {"refractive_index_at_long_wavelengths": 2.18, "electronic_permittivity": 4.74, "refractive_index_at_589_nm": 2.24, "refractive_index_at_589_nm_by_polarisation": {"along a": 2.23, "along b": 2.23, "along c": 2.25}, "birefringence_at_long_wavelengths": 0.02, "birefringence_at_589_nm": 0.023, "abbe_number": 28, "onset_of_direct_absorption_at_1_per_μm_eV": 4.74, "onset_above_band_gap_eV": 1.01, "onset_of_direct_absorption_at_10_per_μm_eV": 5.16, "direct_absorption_at_589_nm_per_μm": 0, "efficiency_of_an_ideal_solar_cell_0.5_μm_thick_by_direct_absorption_percent": 0.0}, "measured": ["Measured on SrBi2Ta2O9 (Cmc21): electronic permittivity 5.3.", "Measured on SrBi2Ta2O9 (Cmc21): refractive index 2.25 (film, at 1064 nm)."], "ground_state": {"method": "r²SCAN", "program": "dft", "energy_above_hull_meV_per_atom": 5, "magnetic_order": "none"}, "notes_on_the_results": {"notes": ["Every transition is moved up by 0.96 eV, which makes the least direct gap 3.83 eV, as in HSE06. The band gap in HSE06 is 3.73 eV, and without phonons nothing is absorbed between the two.", "The transition across r²SCAN's least direct gap, at Γ, is forbidden or nearly so: its Kane energy 2|p|²/m is under 0.01 eV. The first transition at that point whose mean Kane energy is 1 eV or more lies 1.20 eV higher.", "Direct absorption that is under 1 per μm, but can still matter in a thick piece, begins at the least direct gap of 3.83 eV.", "Some polarisation reaches 1 per μm at 4.72 eV, and at 4.99 eV all of them do, a spread of 0.26 eV. By axis, it is first reached at 4.93 eV along a, 4.72 eV along b and 4.99 eV along c.", "Up to 11 eV, the mean ε₂, smoothed, has a peak of 8.6 at 6.5 eV.", "The remaining notes are on the crystal's structure and ground state.", "The crystal lies 5 meV per atom above another structure of this formula, a measured one (COD 1525918) in space group Cmc2_1.", "Without spin–orbit coupling, a wide gap in r²SCAN of an oxide of Bi is typically within about 10% of the measured edge of absorption."]}, "run_times": {"this_property": ["HSE06 single point with band energies (28 atoms, 32 k-points, bands at 2 k-points): 66 s on 16 vCPUs (AMD EPYC).", "r²SCAN single point with independent-particle optics, 2 runs (28 atoms, 48 k-points): 2.0 min (1 k-point for the optics, 74 empty bands) and 41 min (114 empty bands) on 4 vCPUs (AMD EPYC).", "Together these used 3.2 vCPU-hours."]}}